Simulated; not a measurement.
{"formula": "Na5H7S4O18", "space_group": "P-1", "property": "refractive index and optical absorption", "method": {"name": "r²SCAN by independent particles, moved to HSE06's gap, without excitons, local fields, phonons or spin–orbit coupling", "program": "dft", "known_error": "In our tests on 54 crystals with direct gaps over 1.2 eV, it missed the refractive index measured below the gap by 3% on average, while Abbe numbers were about a quarter too high, and absorption near the edge was often only half the measured."}, "notes": ["The onsets share the error of HSE06's gap. In our tests on 19 crystals other than halides to which it gave over 6 eV, HSE06 missed the measured gap, mostly an edge of absorption, by 0.65 eV on average, and was usually too narrow.", "The remaining notes are on the crystal's structure and ground state.", "The gap in r²SCAN is typically 20 to 30% too narrow, by our tests."], "values": {"refractive_index_at_long_wavelengths": 1.52, "electronic_permittivity": 2.3, "refractive_index_at_589_nm": 1.53, "refractive_index_at_589_nm_by_polarisation": {"at 32° from a": 1.51, "at 24° from b": 1.53, "at 15° from c": 1.54}, "birefringence_at_long_wavelengths": 0.032, "birefringence_at_589_nm": 0.032, "abbe_number": 86, "onset_of_direct_absorption_at_1_per_μm_eV": 8.62, "onset_above_band_gap_eV": 1.23, "onset_of_direct_absorption_at_10_per_μm_eV": 9.51, "direct_absorption_at_589_nm_per_μm": 0, "efficiency_of_an_ideal_solar_cell_0.5_μm_thick_by_direct_absorption_percent": 0.0}, "structure": {"cell": {"a": 5.763, "b": 7.045, "c": 9.62, "alpha": 102.63, "beta": 98.74, "gamma": 99.98}, "sites": [["Na", "1a", 0, 0, 0], ["Na", "2i", 0.137, 0.1787, 0.3944], ["Na", "2i", 0.3591, 0.2537, 0.8063], ["H", "1f", 0.5, 0, 0.5], ["H", "2i", 0.0398, 0.6652, 0.0861], ["H", "2i", 0.1533, 0.3977, 0.0582], ["H", "2i", 0.2838, 0.5654, 0.6211], ["S", "2i", 0.2529, 0.6961, 0.3761], ["S", "2i", 0.404, 0.789, 0.8243], ["O", "2i", 0.0737, 0.8182, 0.4007], ["O", "2i", 0.1039, 0.3043, 0.9635], ["O", "2i", 0.2299, 0.5331, 0.4489], ["O", "2i", 0.2247, 0.9007, 0.7793], ["O", "2i", 0.2502, 0.6188, 0.2213], ["O", "2i", 0.3107, 0.568, 0.7272], ["O", "2i", 0.3612, 0.1359, 0.2059], ["O", "2i", 0.4093, 0.7663, 0.9702], ["O", "2i", 0.4968, 0.1683, 0.5594]], "relaxed_in": "r²SCAN", "starting_structure": "a guess, made by putting other elements into another crystal's structure, and relaxing or resizing it with learned potentials"}, "ground_state": {"method": "r²SCAN", "program": "dft", "energy_above_hull_meV_per_atom": 4, "magnetic_order": "none"}, "notes_on_the_results": {"notes": ["Every transition is moved up by 1.20 eV, which makes the least direct gap 7.39 eV, as in HSE06. That is also its band gap.", "The transition across r²SCAN's least direct gap, at Γ, is weak: its Kane energy 2|p|²/m is 0.02 eV, as a mean over polarisations. That is summed over the 2 transitions within about 0.03 eV of the lowest. The first transition at that point whose mean Kane energy is 1 eV or more lies 1.70 eV higher.", "Direct absorption that is under 1 per μm, but can still matter in a thick piece, begins at the least direct gap of 7.39 eV.", "Some polarisation reaches 1 per μm at 8.45 eV, and at 8.87 eV all of them do, a spread of 0.42 eV. The first polarisation lies at 40° from b and the last at 43° from c, 85° apart.", "Up to 14 eV, the mean ε₂, smoothed by 0.1 eV, has a peak of 3.4 at 11.3 eV."]}, "run_times": {"this_property": ["HSE06 single point with band energies (34 atoms, 18 k-points, bands at 6 k-points): 11 s on 16 vCPUs (AMD EPYC).", "r²SCAN single point with independent-particle optics (34 atoms, 60 k-points, 184 bands, k·p interpolation between the k-points): 20 s on 16 vCPUs (AMD EPYC).", "r²SCAN single point with independent-particle optics (34 atoms, 60 k-points, 1 k-point for the optics, 62 empty bands): 36 s on 16 vCPUs (Intel Xeon).", "Together these used 18 vCPU-minutes."]}}